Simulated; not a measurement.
{"formula": "LiAgO", "space_group": "I4/mmm", "property": "relaxed structure and formation energy", "method": {"name": "r²SCAN", "program": "dft", "known_error": "On oxides and halides in our tests, it missed measured formation enthalpies by 0.07 eV per atom and volumes by 1% on average. Its competing phases and elements may have used any of our builds. Put on one zero, their energies agreed within 0.13 meV per atom in nine of ten, but about one magnetic run in fifty ended in another state."}, "notes": ["A learned potential took the relaxation's first steps, and DFT finished it. No distortion of lower symmetry was looked for, except any that an order of spins or orbitals brings, so the crystal may be unstable against one.", "The hull is built from a list of measured and predicted phases of these elements, in the same method. Most of those were relaxed by a learned potential and then loosely by DFT, which in a few left the potential's cell as it was.", "In our tests the cohesive energies of 22 transition metals missed by 0.4 eV per atom on average, and a compound carries its elements' errors in proportion.", "The formation energy is relative to bcc Li, fcc Ag and O₂ molecules.", "Our list of phases has no other structure of this formula, so none was compared.", "The relaxed crystal is itself among the listed phases, one from the Materials Project.", "r²SCAN puts Cu's and Ag's filled d levels too high, so such a compound's gap is typically 0.8 to 1.5 eV too narrow, and can close."], "structure": {"cell": {"a": 9.176, "c": 3.757}, "sites": [["Li", "8i", 0.3644, 0, 0], ["Ag", "8h", 0.3386, 0.3386, 0], ["O", "8j", 0.1778, 0.5, 0]], "relaxed_in": "r²SCAN", "before_relaxation": {"source": "a calculated one from the Materials Project", "space_group": "I4/mmm", "cell": {"a": 9.148, "c": 3.758}, "sites": [["Li", "8i", 0.3659, 0, 0], ["Ag", "8h", 0.3383, 0.3383, 0], ["O", "8j", 0.1771, 0.5, 0]]}}, "values": {"formation_energy_eV_per_atom": -1.122, "energy_above_hull_meV_per_atom": 0, "cohesive_energy_eV_per_atom": 3.55, "band_gap_eV": 1.49, "gap_is_direct": false, "least_direct_gap_eV": 2.06, "density_g_per_cm3": 5.49, "volume_Å3_per_atom": 13.18, "magnetic_order": "none", "dimensions_of_bonding": 3, "is_polar": false, "nearest_neighbours_Å": {"Li–O": 1.92, "Ag–O": 2.09}, "neighbours": {"Li": "4 O (2 at 1.92 and 2 at 2.05 Å) [LiO₄, with angles of 97, 105 and 157°]", "Ag": "2 O at 2.09 Å (180° apart) and 4 Ag (2 at 2.96 and 2 at 2.97 Å)", "O": "4 Li (2 at 1.92 and 2 at 2.05 Å) and 2 Ag at 2.09 Å [OLi₄Ag₂ octahedron, angles 75 to 98°]"}, "shortest_distances_of_other_pairs_Å": {"Li–Li": 2.49, "Li–Ag": 3.03}, "lowest_mixture_of_other_formulas": [{"formula": "Li3AgO3", "space_group": "P4_2/mnm", "share_of_atoms": 0.778, "formation_energy_eV_per_atom": -1.434, "structure_is_by_analogy": true}, {"formula": "Ag", "share_of_atoms": 0.222}], "energy_above_that_mixture_meV_per_atom": -6}, "notes_on_the_results": {"notes": ["Through its 4 O, Li shares edges with 5 Li, and corners with 2 Li (Li–O–Li 157°). That count leaves out Ag.", "No moments survive from a start with parallel spins.", "The band gap is indirect, from the zone-boundary point k = (1, 0, 0) to Γ. The least direct gap lies at Γ. Here k is in the reciprocal axes of the conventional cell."]}, "run_times": {"relaxation_and_ground_state": ["The learned potential PET-MAD, first guess at the structure, which DFT may not use (12 atoms): 19 s on 4 vCPUs (AMD EPYC).", "r²SCAN single point, 2 runs (12 atoms): 8 s (81 k-points, spin-polarised) and 11 s (320 k-points) on 4 vCPUs (Intel Xeon).", "r²SCAN relaxation (12 atoms, 81 k-points, 5 steps): 6 s on 4 vCPUs (AMD EPYC 9R45).", "r²SCAN single point with band energies, 2 runs (12 atoms, 81 k-points): 3 s (bands at 12 k-points) and 8 s (bands at 67 k-points) on 4 vCPUs.", "Together these used 3.7 vCPU-minutes."]}}